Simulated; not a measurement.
{"formula": "La4InSi", "space_group": "P2_1/m", "property": "relaxed structure and formation energy", "method": {"name": "r²SCAN", "program": "dft", "known_error": "On alloys and other crystals with few anions or none in our tests, it missed measured formation enthalpies by 0.05 eV per atom and volumes by 1.5% on average. Its competing phases and elements may have used any of our builds. Put on one zero, their energies agreed within 0.13 meV per atom in nine of ten, but about one magnetic run in fifty ended in another state."}, "notes": ["A learned potential took the relaxation's first steps, and DFT finished it. No distortion of lower symmetry was looked for, except any that an order of spins or orbitals brings, so the crystal may be unstable against one.", "The hull is built from a list of measured and predicted phases of these elements, in the same method. Most of those were relaxed by a learned potential and then loosely by DFT, which in a few left the potential's cell as it was.", "The states at the Fermi level are averaged over about 0.1 eV.", "A label such as La1 counts that element's sites, in the structure's order.", "The formation energy is relative to double hcp La, tetragonal In and diamond Si.", "Our list of phases has no other structure of this formula, so none was compared."], "caution": "Some of these results are doubtful; see the notes after them.", "structure": {"cell": {"a": 5.981, "b": 7.086, "c": 9.105, "beta": 100.51}, "sites": [["La", "2e", 0.1615, 0.25, 0.0455], ["La", "2e", 0.8008, 0.25, 0.6284], ["La", "4f", 0.3378, 0.5205, 0.7458], ["In", "2e", 0.227, 0.25, 0.4174], ["Si", "2e", 0.6564, 0.25, 0.9509]], "relaxed_in": "r²SCAN", "before_relaxation": {"source": "a calculated one from the Alexandria database", "space_group": "P2_1/m", "cell": {"a": 5.963, "b": 7.1, "c": 8.997, "beta": 100.54}, "sites": [["La", "2e", 0.1528, 0.25, 0.0416], ["La", "2e", 0.8072, 0.25, 0.6315], ["La", "4f", 0.3432, 0.5227, 0.7459], ["In", "2e", 0.2264, 0.25, 0.4173], ["Si", "2e", 0.649, 0.25, 0.9543]]}}, "values": {"formation_energy_eV_per_atom": -0.522, "energy_above_hull_meV_per_atom": 35, "cohesive_energy_eV_per_atom": 4.32, "band_gap_eV": 0.0, "states_at_fermi_level_per_eV_per_atom": 0.67, "unenhanced_sommerfeld_coefficient_mJ_per_K2_per_mol_of_atoms": 1.58, "density_g_per_cm3": 6.11, "volume_Å3_per_atom": 31.62, "magnetic_order": "ferromagnetic", "kind_of_order_is_decided_in_this_method": true, "net_moment_μB_per_formula_unit": 0.43, "dimensions_of_bonding": 3, "is_polar": false, "nearest_neighbours_Å": {"La–Si": 2.99, "La–In": 3.34}, "neighbours": {"La1": "4 Si (1 at 2.99, 1 at 3.23 and 2 at 3.71 Å), 1 In at 3.34 Å and 9 La at 3.63 to 4.15 Å", "La2": "1 Si at 3.21 Å, 4 In (1 at 3.46, 2 at 3.57 and 1 at 3.61 Å) and 7 La (2 at 3.68, 4 at 3.73 and 1 at 4.01 Å)", "La3": "2 Si at 3.08 and 3.20 Å, 7 La at 3.25 to 3.83 Å and 3 In (1 at 3.51, 1 at 3.61 and 1 at 3.80 Å)", "In": "11 La at 3.34 to 3.80 Å", "Si": "9 La (7 at 2.99 to 3.23 and 2 at 3.71 Å)"}, "lowest_mixture_of_other_formulas": [{"formula": "La5InSi2", "space_group": "I4/mcm", "share_of_atoms": 0.667, "formation_energy_eV_per_atom": -0.64, "structure_is_from": "Alexandria"}, {"formula": "La3In", "space_group": "P6_3/mmc", "share_of_atoms": 0.333, "formation_energy_eV_per_atom": -0.392, "structure_is_by_analogy": true}], "energy_above_that_mixture_meV_per_atom": 35}, "notes_on_the_results": {"notes": ["The La₃In in the mixture lies 6 meV per atom below a measured form, which is in space group Pm-3m (COD 1538828).", "DFT often gives a metal weak moments that the real one lacks, so this one's may not be real."]}, "run_times": {"relaxation_and_ground_state": ["The learned potential PET-MAD, first guess at the structure, which DFT may not use (12 atoms): 11 s on 4 vCPUs (AMD EPYC).", "r²SCAN single point, 2 runs (12 atoms): 22 s (90 k-points, light settings) and 43 s (24 k-points, spin-polarised) on 4 vCPUs (AMD EPYC).", "r²SCAN single point, 10 runs: from 19 s (12 atoms, 270 k-points) to 88 s (12 atoms, 270 k-points, spin-polarised) on 16 vCPUs (AMD EPYC), summing to 6.2 min.", "r²SCAN relaxation, 2 runs (12 atoms, 112 k-points, 6 steps): 25 s and 87 s (spin-polarised) on 16 vCPUs (AMD EPYC).", "r²SCAN single point with band energies (12 atoms, 270 k-points, bands at 201 k-points, spin-polarised): 72 s on 16 vCPUs (AMD EPYC).", "Together these used 2.5 vCPU-hours."]}}